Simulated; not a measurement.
{"formula": "Sr3GeO5", "space_group": "P4/ncc", "property": "point defect", "of": {"defect": "La on Sr's site", "site": ["Sr", "4c", 0.25, 0.25, -0.0114]}, "method": {"name": "r²SCAN supercell at one k-point, searched from several starting structures in PBEsol, corrected for its size, and set against HSE06's band edges", "program": "VASP 6.6.1, with our DFT code for the band edges and the permittivity, and pydefect 0.10.1 for the correction"}, "notes": ["Charges from +1 to −1 were calculated, in a supercell of 72 atoms whose images lie 10.0 Å apart. There, at one mean-value k-point, away from Γ, VASP relaxed twelve defect structures with PBEsol, and then, with r²SCAN, the best at each charge that the defect held. A relaxation stops, often at its first step in the second functional, once it is predicted to gain under 4 meV more in the first or 8 meV in the second, and that gain is counted. One that runs out of steps may have up to 50 meV left. The size correction (after Kumagai and Oba) uses a static permittivity of 11.0 to 14.0 by axis. Of two sites it is on the one that is lowest at a charge of +1, by 0.04 eV in PBEsol. Its other charges were started only there, and on another site its levels may differ.", "The remaining notes are on the crystal's structure and ground state.", "The gap in r²SCAN is typically 20 to 30% too narrow, by our tests."], "caution": "Some of these results are doubtful; see the notes after them.", "values": {"host_band_gap_eV": 4.62, "stable_charges": null, "transition_levels": [{"charges": "+1/0", "above_valence_band_eV": null, "below_conduction_band_eV": null}, {"charges": "0/-1", "above_valence_band_eV": null, "below_conduction_band_eV": null}], "formation_energy_with_fermi_level_at_valence_band_top_eV": {"+1": -2.53, "0": null, "-1": 5.51}, "formation_energy_with_fermi_level_in_mid_gap_eV": -0.21, "growth_for_these_energies": {"favours_the_defect": "most", "chemical_potentials_from_elements_at_0_K_eV": {"La": -3.72, "Sr": -2.29}, "in_equilibrium_with": ["the phases into which the crystal would decompose, in its place", "elemental Ge", "solid SrO from the Materials Project", "solid Sr₂GeO₄ from the Materials Project", "solid La₂O₃ from the Materials Project"]}, "unpaired_electrons": {"+1": 0, "0": 1, "-1": 0}}, "structure": {"origin_choice": 2, "cell": {"a": 7.073, "c": 11.117}, "sites": [["Sr", "4c", 0.25, 0.25, -0.0114], ["Sr", "8f", 0.0559, 0.9441, 0.25], ["Ge", "4b", 0.75, 0.25, 0], ["O", "4c", 0.25, 0.25, 0.2079], ["O", "16g", 0.163, 0.5755, 0.4023]], "relaxed_in": "r²SCAN", "starting_structure": "a calculated one from the Materials Project"}, "ground_state": {"method": "r²SCAN", "program": "our DFT code", "energy_above_hull_meV_per_atom": 6, "magnetic_order": "none"}, "notes_on_the_results": {"notes": ["Aligned by the mean electrostatic potential, HSE06's valence-band top lies 0.75 eV below r²SCAN's, and its conduction-band bottom 0.21 eV above r²SCAN's, whose gap is 3.67 eV with the supercell's settings. Unless it is said below, a deep level stays put while those edges move, so its depth changes by that edge's shift.", "The charges' crossing (+1/−1) lies 4.02 eV above the valence-band top.", "At a charge of +1, it has 5 O at 2.23 to 2.50 Å, where Sr had 5 O at 2.44 to 2.57 Å. At a charge of −1, it has 5 O at 2.22 to 2.63 Å, where Sr had 5 O at 2.44 to 2.57 Å, and one O atom has moved 0.9 Å off its site. At a charge of 0 the defect has the localised electron. 31% of its orbital is on one Ge, with 51% in all on three O nearby. The Ge's 4 bonds to O, of 1.77 Å, lengthen by between 0.07 and 0.12 Å. The Ge moves 0.32 Å relative to those neighbours.", "These energies put the crystal 6 meV per atom above its competing phases of other formulas, which is within the functional's error, so it is taken as level with them, which narrows the chemical potentials' range or fixes them.", "The following capture's numbers are only for information, and aren't settled, since the energy of one of its two charges isn't. At a charge of 0 the defect can capture a hole from the valence-band top, which frees 3.84 eV. The atoms then move, by 4.9 amu^½ Å in mass-weighted distance, and give 2.19 eV to phonons, so the emission peaks at 1.65 eV. Of that relaxation, 0.37 eV is the correction for the cell's size, mostly for the ions' polarisation beyond it. The motion and its forces are only those within the cell. By the forces that set off that motion, the phonons' mean energy is 52 meV, and so the Huang–Rhys factor is 42. That makes the band 0.80 eV wide at half its height in the cold, and 0.91 eV at 300 K. The two states' parabolas cross 0.31 eV up, which is the classical barrier to capture without light. Any error in HSE06's gap passes into these energies.", "Where La has a partly filled d or f shell, its levels are less sure, since r²SCAN misplaces such a shell. At a charge of −1 the extra electrons spread widely from each of the search's usual starting structures that settled in PBEsol, whose conduction band lies too low. So four distorted starting structures were relaxed again at a k-point where that band lies 0.88 eV higher. The lowest structure that kept those electrons localised was relaxed in r²SCAN at the usual k-point, and kept them there too.", "At a charge of 0 the electron is loosely trapped. In our tests such ones came out up to 1.1 eV deeper than in HSE06, so that charge's energy and levels aren't settled.", "These numbers aren't settled, and are only for information. The charges that came out stable are +1, 0 and −1. With the Fermi level at the valence-band top, the formation energy came out at 1.31 eV at a charge of 0. A localised carrier's energy is from an orbital of the distorted cell without it, and moves with its band edge from r²SCAN to HSE06. Counted from the valence-band top, the runs put the level (+1/0) at 3.84 eV and the level (0/−1) at 4.19 eV.", "O₂ is taken as no richer than at 1000 K and 1 bar, and all else is at 0 K. With the Fermi level less than 2.53 eV above the valence-band top its energy is below zero, so it would form until it had pushed the Fermi level back.", "Only the nearest neighbours are listed, so longer bonds may be left out. HSE06 often makes so wide a gap too narrow, by a few tenths of an eV or, in the widest, by over 2 eV, so levels may lie further from one edge or both than is given, and one just inside the true gap may be missed. The edges' error also passes into the formation energies of charged states, and of those with a shallow or localised carrier.", "The remaining notes are on the crystal's structure and ground state.", "The crystal's relaxation moved far from the starting structure."], "on_the_method": {"known_error": "Twenty donors' levels were 0.15 eV from measured ones on average, but the seven deeper than 0.1 eV were 0.4 off and the worst 1.4; formation energies were 0.5 eV off for Schottky and Frenkel pairs, nearly all in halides, and a like calculation of neutral oxygen vacancies was 0.8 eV off."}}, "run_times": {"this_property": ["Our DFT code, r²SCAN single point (36 atoms, 16 k-points): 11 s on 4 vCPUs (AMD EPYC).", "Our DFT code, HSE06 single point with band energies (36 atoms, 18 k-points, bands at 1 k-point): 2.1 min on 16 vCPUs (AMD EPYC).", "Our DFT code, r²SCAN single point with band energies (36 atoms, 32 k-points, bands at 4 k-points): 17 s on 4 vCPUs (AMD EPYC).", "Our DFT code, r²SCAN DFPT Γ-point phonons, permittivity and Born charges with their ground state (36 atoms, 16 k-points, further k-points of its own for the field's response): 82 s on 16 vCPUs (AMD EPYC).", "pydefect, finite-size charge corrections, 19 runs: 2 to 3 s each on 4 vCPUs, summing to 39 s.", "Its runs, timed or not, include those on the perfect crystal, and any on an element, but not those behind its hull of competing phases."]}}